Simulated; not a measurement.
{"reaction": "[BiF₄(H₂O)]⁻ + F⁻ ⇌ [BiF₅]²⁻ + H₂O", "what": "Binding of F⁻, to give Bi(III) with 5 × fluoride, at a net charge of −2", "ligand": {"name": "fluoride", "as_a_neutral_molecule": "HF", "SMILES_without_its_movable_protons,_and_with_its_donors_numbered": "[F-:1]"}, "about": "An equilibrium in water at 25 °C and infinite dilution, of the sort that decides what wet etches, cleans and polishes dissolve and keep in solution. A complex here has one central atom, and is given in its lowest form found, with whatever number of bound waters that has. Ions and ligands are crossed to fill series, so many of these species would really precipitate, polymerise or react further, or form too slowly to be seen, and none of that is considered.", "series": ["Binding of F⁻, to give M(III) with 5 × fluoride, at a net charge of −2", "Binding of L, with a charge of −1, to give Bi(III) with 5 × L, at a net charge of −2", "Binding of F⁻, to give Bi(III) with n × fluoride, at a net charge of +3 − n"], "method": {"solvent": "There are two models of the water, both inside a continuum. The fuller one gives each solute 12 explicit outer waters, beyond any that are bound to its centre. The other has no outer waters. The continuum has no hydrogen bonds, and hydrates small or highly charged ions too weakly, so without outer waters a reaction that neutralises charge is often too favourable by many powers of ten.", "structures": "The learned potential OrbMol-v2, with a cheap continuum and corrections from DFT, searched the number of bound waters, the donors, the protons' places, the shape and the conformation. The lowest forms were then relaxed in B3LYP-D4 by PySCF, in C-PCM water with SMD's radii, with def2-SVP on H to F, def2-TZVP on heavier atoms (less the main groups' f functions), and diffuse functions on N, chalcogens and halogens. They were ranked by their free energy in ωB97M-V, the main method, less 8 kJ/mol for each bound water, which is our estimate of its gain from outer waters. The lowest was given outer waters, as were any close second and any likely form with one or two more bound waters, which may last only among outer ones. The lowest of those was then taken, by that method and the potential's vibrations, or by DFT's own where those were in doubt. It's used in every method. The model with no outer waters uses the form from which that cluster was begun, which needn't be its own lowest. Except under its clusters, a species is described below as it is with no outer waters.", "outer_waters": "The learned potential searched about 250 arrangements of the outer waters on that form, and B3LYP-D4 relaxed the whole of the likeliest cluster in which the solute keeps its protons and ligands. Its vibrations are from one-sided differences of DFT's forces, less the potential's estimate of their anharmonic error. A solute X has the chemical potential of X(H₂O)₁₂, less that of (H₂O)₁₂ at a twelfth of the liquid's concentration. One minimum so stands for the liquid's many arrangements. Bound waters may come off as it relaxes, which leaves more than 12 outer ones, and those further ones are subtracted at water's own chemical potential. The solute's conformation isn't searched again among the waters, so it may keep an inner hydrogen bond that they would really open. A free ligand, or an ion with only water's ligands, usually has the mean of two or three independent searches. Any CCSD(T) value with outer waters is ωB97M-V's, plus what CCSD(T) changes in the reaction without them, in which each proton is for this counted as H₃O⁺ less H₂O. There is none if a species has another form among the waters.", "free_energies": "All methods share the terms for nuclear motion: a rigid rotor with B3LYP-D4's unscaled harmonic vibrations, from differences of its forces, with Grimme's free-rotor entropy for modes under about 100 cm⁻¹. Small imaginary wavenumbers, which waters' nearly free turns often give, count as real. The terms include the spin's multiplicity and the symmetry number, which for a complex and its clusters is that of its donors on the nearest ideal polyhedron, halved if it's chiral and its ligand isn't. A linear complex has the whole molecule's, if that is larger. Other forms, conformers and orbital degeneracy aren't counted. Solutes are at 1 mol/L, and water is the pure liquid.", "energies": "Final energies are single points by PySCF, in the def2-TZVPD basis with density fitting, in SMD's continuum of water at 25 °C, with SMD18's radii for Br and I and at least 2 Å for each metal. Elements past Kr have def2's scalar-relativistic core potentials, and there is no other relativity, no spin–orbit coupling and no counterpoise correction. The second continuum is C-PCM, with 1.2 times the van der Waals radii (1.32 Å for H, and at least 2.4 Å for metals) and no surface tensions. The values in a vacuum are on the same structures. There most ions with two or more negative charges don't bind their last electrons, which only the basis holds in. CCSD(T) is a composite estimate of its basis limit in a vacuum, with ωB97M-V's solvation energy added: Hartree–Fock in quadruple zeta, MP2's correlation extrapolated from triple and quadruple zeta (both by PySCF), and Psi4's DLPNO-CCSD(T) less its local MP2 in triple zeta, with its normal cut-offs, but for a tight one on pairs and looser ones on triples. The bases are jun-cc-pV(n+d)Z for H, B to F and Al to Cl, cc-pwCVnZ for the d block, and aug-cc-pwCVnZ less its highest diffuse shell for the heavier p block, with core potentials from Cu on. The d block's outer cores and the heavier p block's d shells are correlated, and other cores are frozen. On 14 small reactions of ours, the local approximation was 0.014 eV (0.6% of their mean size) from canonical CCSD(T) on average, and at most 0.04 eV (3%), and bound every complex a little too weakly.", "water": "With outer waters, a water molecule's chemical potential is the step from (H₂O)₁₂ to (H₂O)₁₃, by the means of about 16 searches of each. Without them, it's that of one molecule in the continuum, at 55.34 mol/L.", "properties": "Charges, spins and Wiberg's bond orders are of ωB97M-V's orbitals in SMD, in intrinsic atomic orbitals that are built on the free atoms' Hartree–Fock orbitals. The frontier levels are that calculation's too, where the lowest empty one is often a diffuse state, and the dipole is about the centre of mass.", "tests": "Of 464 species that were searched again with twice the starts, 13 came out over 14 kJ/mol lower with outer waters, which is 2.5 powers of ten in a constant, and 13 as much higher. The largest fall was 25 kJ/mol. Of 925 searches of outer waters on ions that had several, 1 ended over 25 kJ/mol above their middle one, or the lower of two. Such a stray is left out, but wouldn't be noticed in a complex with a ligand, which nearly always has only one. In 189 reactions with no outer waters, ωB97M-V/def2-QZVPPD was 2.9 kJ/mol from the main method on average (4.2% of their free energies' mean size). In 189 reactions with no outer waters, ωB97M-V by Psi4 was 0.9 kJ/mol from the main method on average (1.3% of their free energies' mean size).", "runs": "The runs below include those on rival forms, whose warnings needn't apply to the forms that are used."}, "results": [{"model": "with 12 outer waters", "equation": "[BiF₄(H₂O)]⁻ + F⁻ ⇌ [BiF₅]²⁻ + H₂O", "known_error": "Against 553 binding constants that were measured, or follow from measured constants, ωB97M-V's values with 12 outer waters were 2.5 powers of ten off on average (50% of their mean size), with a mean error of +1.8. The other methods' average misses were: PBE0-D3(BJ) 3.3, r²SCAN-D4 2.9, CCSD(T) 2.5 (on 131). Between like-charged cases that differ only in the ion or the ligand, the 2741 changes were off by 67% of their measured mean size, and 92% of the 1754 of a power of ten or more had the right sign. Within one oxidation state, the 2708 changes were off by 67% of their measured mean size, and 92% of the 1736 of a power of ten or more had the right sign. The check of ωB97M-V, whose marks were 2 powers of ten, 50% and 85%, was missed. For the 270 with a ligand that we class, like this one, as binding by one donor, the mean error was +0.3, with a standard deviation of 1.9. For the 12 with this case's charges, the mean error was −0.8, with a standard deviation of 2.0. For the 3 with this ion, the mean error was +3.4. For the 44 with this ligand, the mean error was +0.1, with a standard deviation of 1.5.", "scatter": "Independent searches of one solute's outer waters scatter by about 6 kJ/mol, which here is a standard deviation of about 1.5 in the value.", "log₁₀ K of binding": {"ωB97M-V": 0.1, "PBE0-D3(BJ)": -0.4, "r²SCAN-D4": -0.6, "CCSD(T)": 0.5}, "agreement": "The 4 methods differ in sign, and span 1.1. They share the structures and the model of the water, whose errors aren't in that spread."}, {"model": "with no outer waters", "equation": "[BiF₄(H₂O)]⁻ + F⁻ ⇌ [BiF₅]²⁻ + H₂O", "known_error": "Against 553 binding constants that were measured, or follow from measured constants, ωB97M-V's values with no outer waters were 9.3 powers of ten off on average (185% of their mean size), with a mean error of +9.3. The other methods' average misses were: PBE0-D3(BJ) 10.0, r²SCAN-D4 10.1, LC-ωPBE-D3(BJ) 10.4, CCSD(T) 9.1 (on 188). Between like-charged cases that differ only in the ion or the ligand, the 2741 changes were off by 121% of their measured mean size, and 93% of the 1754 of a power of ten or more had the right sign. Within one oxidation state, the 2708 changes were off by 120% of their measured mean size, and 93% of the 1736 of a power of ten or more had the right sign. The check of ωB97M-V, whose marks were 2 powers of ten, 50% and 85%, was missed. For the 270 with a ligand that we class, like this one, as binding by one donor, the mean error was +6.9, with a standard deviation of 5.1. For the 12 with this case's charges, the mean error was +3.5, with a standard deviation of 5.4. For the 3 with this ion, the mean error was +9.9. For the 44 with this ligand, the mean error was +14.4, with a standard deviation of 3.7.", "log₁₀ K of binding": {"ωB97M-V": 8.6, "PBE0-D3(BJ)": 8.5, "r²SCAN-D4": 9.6, "LC-ωPBE-D3(BJ)": 8.0, "CCSD(T)": 9.0}, "agreement": "The 5 methods agree in sign, and span 1.6, or 19% of ωB97M-V's value. They share the structures and the model of the water, whose errors aren't in that spread.", "in_another_continuum": {"ωB97M-V in C-PCM": 9.7}}], "free_energy's_parts_kJ_per_mol": {"ωB97M-V energy in a vacuum": 132.5, "ωB97M-V SMD solvation": -188.0, "B3LYP-D4 nuclear motion, with spin and symmetry": 6.5, "total with no outer waters": -49.0, "ωB97M-V change to the model with outer waters": 48.2, "total with 12 outer waters": -0.8}, "species": [{"species": "[BiF₄(H₂O)]⁻", "spin": "singlet", "coordination_number": 5, "shape": "distorted square pyramidal", "opposite_each_other": ["F and F", "F and H₂O"], "bonds_to_the_centre": [{"donor": "F", "B3LYP-D4_lengths_Å": [2.12, 2.157, 2.236, 2.239], "ωB97M-V_bond_orders": [0.49, 0.45, 0.38, 0.38]}, {"donor": "H₂O", "B3LYP-D4_lengths_Å": [2.684], "ωB97M-V_bond_orders": [0.15]}], "ωB97M-V_charges_e": {"Bi": 1.86, "F, on average": -0.74, "H₂O": 0.09}, "most_positive_proton": {"on": "O", "ωB97M-V_charge_e": 0.423, "B3LYP-D4_bond_length_Å": 0.971}, "ωB97M-V_levels_eV": {"highest filled": -10.223, "lowest empty": 1.01}, "ωB97M-V_dipole_D": 12.19, "ωB97M-V_SMD_solvation_energy_kJ_per_mol": -346.2, "CCSD_T1_diagnostic": 0.0166, "B3LYP-D4_zero_point_energy_kJ_per_mol": 73.9, "symmetry_number": 1, "searched": {"relaxations by the learned potential": 352, "constitutions ranked by DFT": 12, "forms that DFT began to relax": 16}, "other_forms": [{"form": "[BiF₄]⁻", "spin": "singlet", "shape": "seesaw", "donors": {"F": 4}, "free_energy_above_it_with_no_outer_waters_kJ_per_mol": {"ωB97M-V": -6.3, "PBE0-D3(BJ)": -7.0, "r²SCAN-D4": -4.3, "LC-ωPBE-D3(BJ)": -9.2}}], "forms_compared_with_outer_waters": {"about": "Each is from its own search, and as DFT left it. Their free energies are by ωB97M-V and the learned potential's vibrations, and are unsure by about 10 kJ/mol. ", "forms": [{"form": "[BiF₄(H₂O)]⁻", "spin": "singlet", "shape": "square pyramidal", "donors": {"F": 4, "H₂O": 1}, "free_energy_kJ_per_mol": 0}, {"form": "[BiF₄]⁻", "spin": "singlet", "shape": "seesaw", "donors": {"F": 4}, "free_energy_kJ_per_mol": 8}, {"form": "[BiF₄(H₂O)₃]⁻", "spin": "singlet", "shape": "capped trigonal prismatic", "donors": {"F": 4, "H₂O": 3}, "free_energy_kJ_per_mol": 11}]}, "its_clusters_with_outer_waters": [{"hydrogen_bonds_given_to_the_outer_waters": 2, "hydrogen_bonds_taken_from_them": 7, "ωB97M-V_charge_on_them_e": -0.25, "B3LYP-D4_bonds_to_the_centre_Å": {"F": [2.116, 2.221, 2.246, 2.303], "H₂O": [2.447]}, "ωB97M-V_chemical_potential_less_that_with_no_outer_waters_kJ_per_mol": -24.4}]}, {"species": "F⁻", "spin": "singlet", "ωB97M-V_most_negative_donor's_charge_e": -1.0, "ωB97M-V_levels_eV": {"highest filled": -10.196, "lowest empty": 3.901}, "ωB97M-V_dipole_D": 0.0, "ωB97M-V_SMD_solvation_energy_kJ_per_mol": -358.7, "CCSD_T1_diagnostic": 0.0207, "B3LYP-D4_zero_point_energy_kJ_per_mol": 0.0, "symmetry_number": 1, "its_clusters_with_outer_waters": [{"hydrogen_bonds_given_to_the_outer_waters": 0, "hydrogen_bonds_taken_from_them": 5, "ωB97M-V_charge_on_them_e": -0.36, "ωB97M-V_chemical_potential_less_that_with_no_outer_waters_kJ_per_mol": -73.5}, {"hydrogen_bonds_given_to_the_outer_waters": 0, "hydrogen_bonds_taken_from_them": 4, "ωB97M-V_charge_on_them_e": -0.35, "ωB97M-V_chemical_potential_less_that_with_no_outer_waters_kJ_per_mol": -68.4}, {"hydrogen_bonds_given_to_the_outer_waters": 0, "hydrogen_bonds_taken_from_them": 4, "ωB97M-V_charge_on_them_e": -0.33, "ωB97M-V_chemical_potential_less_that_with_no_outer_waters_kJ_per_mol": -70.5}]}, {"species": "[BiF₅]²⁻", "spin": "singlet", "coordination_number": 5, "shape": "distorted square pyramidal", "bonds_to_the_centre": [{"donor": "F", "B3LYP-D4_lengths_Å": [2.136, 2.26, 2.26, 2.261, 2.261], "ωB97M-V_bond_orders": [0.47, 0.35, 0.35, 0.35, 0.35]}], "ωB97M-V_charges_e": {"Bi": 1.83, "F, on average": -0.77}, "ωB97M-V_levels_eV": {"highest filled": -9.63, "lowest empty": 1.271}, "ωB97M-V_dipole_D": 7.71, "ωB97M-V_SMD_solvation_energy_kJ_per_mol": -862.0, "CCSD_T1_diagnostic": 0.0173, "B3LYP-D4_zero_point_energy_kJ_per_mol": 15.6, "symmetry_number": 4, "searched": {"relaxations by the learned potential": 352, "constitutions ranked by DFT": 9, "forms that DFT began to relax": 13}, "B3LYP-D4_harmonic_wavenumbers_cm⁻¹": "87 88 96 120 139 192 194 279 281 333 366 430", "B3LYP-D4_atoms_Å": "Bi 0.000 0.000 0.000; F 1.192 -1.604 0.752; F 0.180 -1.144 -1.942; F 0.136 0.733 2.134; F 2.016 0.936 -0.411; F -1.705 -1.357 0.603", "forms_compared_with_outer_waters": {"about": "Each is from its own search, and as DFT left it. Their free energies are by ωB97M-V and the learned potential's vibrations, and are unsure by about 10 kJ/mol. ", "forms": [{"form": "[BiF₅]²⁻", "spin": "singlet", "shape": "square pyramidal", "donors": {"F": 5}, "free_energy_kJ_per_mol": 0}, {"form": "[BiF₅(H₂O)₂]²⁻", "spin": "singlet", "shape": "pentagonal bipyramidal", "donors": {"F": 5, "H₂O": 2}, "free_energy_kJ_per_mol": 22}]}, "its_clusters_with_outer_waters": [{"hydrogen_bonds_given_to_the_outer_waters": 0, "hydrogen_bonds_taken_from_them": 9, "ωB97M-V_charge_on_them_e": -0.58, "B3LYP-D4_bonds_to_the_centre_Å": {"F": [2.146, 2.226, 2.264, 2.271, 2.301]}, "ωB97M-V_chemical_potential_less_that_with_no_outer_waters_kJ_per_mol": -56.0}], "the_first_cluster's_B3LYP-D4_atoms_Å": "Bi 0.000 0.000 0.000; F 1.276 -0.699 1.578; F 0.390 -2.148 -0.726; F -0.052 1.841 1.250; F 1.987 0.707 -0.843; F -1.595 -0.768 1.412; O -4.020 0.226 0.850; H -3.141 -0.164 1.067; H -4.578 -0.535 0.634; O 5.186 0.912 1.479; H 4.696 1.642 1.034; H 4.566 0.645 2.197; O 3.000 -1.737 5.081; H 2.529 -1.540 5.905; H 2.331 -2.193 4.505; O 1.956 2.843 2.678; H 2.380 2.047 3.063; H 1.167 2.486 2.203; O -2.279 -3.294 2.085; H -2.043 -2.361 1.884; H -1.699 -3.804 1.481; O 2.003 -4.757 1.577; H 1.118 -4.835 1.156; H 2.490 -4.190 0.933; O 3.416 2.741 0.287; H 2.931 2.894 1.131; H 2.883 2.049 -0.164; O 1.184 -2.791 3.346; H 1.512 -3.537 2.787; H 1.115 -2.044 2.717; O 2.914 -3.119 -0.460; H 3.487 -2.317 -0.421; H 2.010 -2.756 -0.600; O 3.135 0.343 3.251; H 2.488 -0.036 2.617; H 3.150 -0.306 3.994; O -0.459 -4.446 0.279; H -0.181 -3.599 -0.155; H -0.770 -5.018 -0.438; O 4.262 -0.721 -0.604; H 4.682 -0.261 0.159; H 3.434 -0.209 -0.749"}], "run_times": ["a search by a learned potential (OrbMol-v2, with a cheap continuum), with single points by B3LYP-D4 in C-PCM water in PySCF, 3 runs (3 to 11 atoms): 18 to 99 s each on 8 vCPUs (AMD EPYC, Intel Xeon).", "relaxation of the likeliest forms by B3LYP-D4 in C-PCM water, in PySCF, 3 runs (3 to 9 atoms): 17 to 181 s each on 4 vCPUs (AMD EPYC).", "a search by a learned potential (OrbMol-v2, with a cheap continuum), with single points and forces by B3LYP-D4 in C-PCM water in PySCF, 2 runs (15 to 17 atoms): 126 to 221 s each on 8 vCPUs (AMD EPYC, Intel Xeon).", "relaxation of the likeliest forms by B3LYP-D4 in C-PCM water, in PySCF, 2 runs (15 to 17 atoms): 226 to 342 s each on 8 vCPUs (AMD EPYC, Intel Xeon).", "vibrations by B3LYP-D4 in C-PCM water, in PySCF, 4 runs (3 to 8 atoms): 5 to 104 s each on 4 vCPUs (AMD EPYC).", "def2-TZVPD single points in PySCF, in four functionals in SMD water, and in ωB97M-V also in C-PCM and a vacuum, 9 runs (1 to 8 atoms): 8 to 117 s each on 4 vCPUs (AMD EPYC, Intel Xeon).", "a search for forms with more bound waters by a learned potential (OrbMol-v2, with a cheap continuum), with single points by B3LYP-D4 in C-PCM water in PySCF, 2 runs (12 to 14 atoms): 45 to 68 s each on 8 vCPUs (AMD EPYC).", "a search of outer waters by a learned potential (OrbMol-v2, with a cheap continuum), 8 runs (37 to 50 atoms): 409 to 1,012 s each on 32 vCPUs (AMD EPYC, Intel Xeon).", "relaxation with outer waters by B3LYP-D4 in C-PCM water, in PySCF, 8 runs (37 to 50 atoms): 219 to 828 s each on 16 vCPUs (AMD EPYC, Intel Xeon).", "def2-TZVPD single points in PySCF, in three functionals in SMD water, 5 runs (41 to 50 atoms): 481 to 1,566 s each on 16 vCPUs (AMD EPYC, Intel Xeon).", "vibrations with outer waters by B3LYP-D4 in C-PCM water, in PySCF, 5 runs (37 to 44 atoms): 590 to 1,806 s each on 32 vCPUs (AMD EPYC).", "single point by B3LYP-D4 in C-PCM water, in PySCF (1 atoms): 10 s on 4 vCPUs (AMD EPYC).", "def2-TZVPD single points in PySCF, in three functionals in SMD water, 3 runs (37 atoms): 510 to 528 s each on 8 vCPUs (AMD EPYC)."]}